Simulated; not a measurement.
{"material": "Pm-3m AuZn(110) on I4/mmm NbGa₃(112)", "family": "joints between two conductors", "design": {"substrate": "NbGa3", "film": "AuZn", "fit": 1}, "method": "One abrupt interface between two stoichiometric slabs in vacuum, at 0 K, with the film strained to the substrate. Indices are on the axes of each space group's standard setting. Each crystal was relaxed beforehand in r²SCAN+rVV10 in VASP. The learned potential PET-MAD ranked its faces and endings, and with D3 chose the arrangement, and but for magnetic metals and some other magnets set the film's thinning and inner displacements and each slab's far face, which DFT holds as they are. r²SCAN+rVV10 in our DFT code (PAW, 480 eV, dipole correction) relaxed up to 6 Å on each side of the interface, and the same atoms of each slab alone, for up to three pairs of endings. The values are those of the pair with the highest work of separation less the cost of its two cuts, which is the potential's less what the bare slabs gain in DFT.", "check_against_measurements": {"summary": "The works were compared with published values for 30 pairs. The 6 pairs of solid elements, whose values rest on estimated surface energies, were 0.27 J/m² off (root mean square), but the 24 of a metal on a carbide, nitride or boride, mostly measured as liquid drops and then raised by 28% (the median by which the solid metals' calculated surface energies exceed their liquids' measured surface tensions), were 1.3 J/m² too high on average, and their differences hardly beat predicting none (1.15 against 1.26 J/m²). The work functions of 41 faces, nearly all of elements, were 0.31 eV off, and 0.11 eV too low on average. Works between other compounds, and the distance, are unchecked. About a fifth of the library was added after this comparison: most of its magnets, ordered alloys and semimetals, every crystal of over 24 atoms, and those with Pr, Nd or a noble gas.", "properties": {"work of separation": {"bar": "missed, with an error in a change of 1.18 J/m², against a bar of 0.45 and 1.44 for predicting no change", "least_change_taken_as_resolved": "1.45 J/m²"}, "contact potential": {"bar": "missed, with an error in a change of 0.41 eV, against a bar of 0.30 and 0.82 for predicting no change", "least_change_taken_as_resolved": "0.45 eV"}}}, "warnings": ["Nothing tests how far the two crystals would react in time, or whether this interface could be grown. Other faces, endings or oxygen contents can give very different values."], "substrate": {"formula": "NbGa3", "space_group": "I4/mmm", "lattice_lengths_A": [3.779, 3.779, 8.69], "face": "(112)", "cells_in_the_ending": 1, "outer_planes_before_relaxing": "NbGa₃, NbGa₃ at 2.3 Å", "on_the_relaxed_bare_face": "each element's outermost atom lies at a depth of 0.0 Å for Ga and 0.5 Å for Nb", "bare_work_function_eV": 4.36}, "film": {"formula": "AuZn", "space_group": "Pm-3m", "lattice_lengths_A": [3.14, 3.14, 3.14], "face": "(110)", "cells_in_the_ending": 1, "outer_planes_before_relaxing": "AuZn, AuZn at 2.2 Å", "on_the_relaxed_bare_face": "each element's outermost atom lies at a depth of 0.0 Å for Zn and 0.1 Å for Au", "note": "The lattice lengths are the unstrained crystal's, and the bare levels the strained film's.", "bare_work_function_eV": 5.0}, "fit": "6 cells of AuZn(110) on 3 of NbGa₃(112), with [1-11] along [1-10], in 81.8 Å² and 144 atoms; the film is strained by −0.5% and −1.7% in the plane and +1.4% along its normal", "values": {"work_of_separation_J_per_m2": 2.36, "shortest_distance_across_A": 2.58, "contact_potential_eV": 0.64}, "standard_errors": {}, "definitions": {"work_of_separation_J_per_m2": "The energy to part the interface into two relaxed slabs, with the film still strained.", "shortest_distance_across_A": "The shortest distance between an atom of the substrate and one of the film.", "contact_potential_eV": "The film's work function less the substrate's, on the bare faces that join."}, "search": ["the learned potential PET-MAD, with D3's dispersion, relaxed 32 placings, and has a work of separation of 2.46 J/m² for this one", "NbGa₃ ends, before relaxing and in one cell of its face, in NbGa₃, NbGa₃ at 2.3 Å", "AuZn ends, before relaxing and in one cell of its face, in AuZn, AuZn at 2.2 Å"], "other_endings": [], "bonding": "shortest distance across 2.58 Å (Au–Ga, the film's atom first); contacts within 1.17 times their covalent radii and 0.7 Å of both atoms' shortest: Au–Ga 15.9 per nm² at 2.58–2.96 Å, Zn–Ga 11.0 per nm² at 2.69–2.83 Å, Zn–Nb 7.3 per nm² at 2.79–3.05 Å, Au–Nb 4.9 per nm² at 2.92–3.12 Å", "structure": {"cell_A": [[0.0, 5.344, 0.0], [-15.302, 0.0, 0.0], [0.0, 0.0, 38.4]], "symbols": "Nb Ga Ga Ga Nb Ga Ga Ga Nb Ga Ga Ga Nb Ga Ga Ga Nb Ga Ga Ga Nb Ga Ga Ga Nb Ga Ga Ga Nb Ga Ga Ga Nb Ga Ga Ga Nb Ga Ga Ga Nb Ga Ga Ga Nb Ga Ga Ga Nb Ga Ga Ga Nb Ga Ga Ga Nb Ga Ga Ga Nb Ga Ga Ga Nb Ga Ga Ga Nb Ga Ga Ga Au Zn Au Zn Au Zn Au Zn Au Zn Au Zn Au Zn Au Zn Au Zn Au Zn Au Zn Au Zn Au Zn Au Zn Au Zn Au Zn Au Zn Au Zn Au Zn Au Zn Au Zn Au Zn Au Zn Au Zn Au Zn Au Zn Au Zn Au Zn Au Zn Au Zn Au Zn Au Zn Au Zn Au Zn Au Zn Au Zn", "substrate_atoms": 72, "positions_from_the_learned_potential_A": [[-6.97, 2.67, 7.04], [-6.99, 5.34, 6.52], [-9.54, 1.39, 6.87], [-9.55, 3.96, 6.88], [-5.6, 5.34, 9.18], [-5.51, 2.67, 9.19], [-8.13, 4.03, 9.16], [-8.13, 1.31, 9.15], [-9.3, 2.67, 11.47], [-9.3, 0.0, 11.47], [-6.75, 1.34, 11.47], [-6.75, 4.01, 11.47], [-7.9, 0.0, 13.71], [-7.88, 2.67, 13.75], [-5.34, 4.0, 13.73], [-5.35, 1.34, 13.72], [-6.47, 2.67, 16.03], [-6.49, 5.33, 15.96], [-9.05, 1.36, 15.99], [-9.05, 4.01, 15.96], [-10.18, 0.02, 18.15], [-5.21, 2.6, 18.51], [-7.67, 4.04, 18.2], [-7.65, 1.27, 18.2], [-1.86, 2.67, 7.04], [-1.89, 5.34, 6.52], [-4.44, 1.39, 6.87], [-4.44, 3.96, 6.88], [-0.5, 5.34, 9.18], [-0.41, 2.67, 9.19], [-3.03, 4.03, 9.16], [-3.03, 1.31, 9.15], [-4.2, 2.67, 11.47], [-4.2, 0.0, 11.47], [-1.65, 1.34, 11.47], [-1.65, 4.01, 11.47], [-2.8, 0.0, 13.72], [-2.77, 2.67, 13.75], [-0.24, 4.01, 13.74], [-0.24, 1.34, 13.74], [-1.37, 2.67, 16.04], [-1.38, 0.0, 15.97], [-3.96, 1.33, 15.99], [-3.94, 3.98, 16.01], [-5.14, 5.3, 18.21], [-0.04, 2.67, 18.56], [-2.51, 4.06, 18.19], [-2.61, 1.28, 18.23], [-12.07, 2.67, 7.04], [-12.09, 5.34, 6.52], [-14.64, 1.39, 6.87], [-14.65, 3.96, 6.88], [-10.7, 5.34, 9.18], [-10.61, 2.67, 9.19], [-13.23, 4.03, 9.16], [-13.23, 1.31, 9.15], [-14.4, 2.67, 11.47], [-14.4, 5.34, 11.47], [-11.85, 1.34, 11.47], [-11.85, 4.01, 11.47], [-13.01, 0.0, 13.72], [-12.98, 2.67, 13.76], [-10.46, 4.01, 13.73], [-10.45, 1.34, 13.73], [-11.57, 2.69, 16.06], [-11.62, 0.02, 15.97], [-14.15, 1.35, 16.02], [-14.15, 4.0, 16.03], [-0.01, 0.02, 18.22], [-10.24, 2.7, 18.51], [-12.71, 4.11, 18.25], [-12.75, 1.33, 18.29], [-2.67, 4.3, 31.78], [-5.22, 3.41, 31.88], [-3.95, 2.52, 29.53], [-3.95, 5.19, 29.57], [-2.67, 4.3, 27.32], [-5.22, 3.41, 27.32], [-3.99, 2.51, 25.15], [-3.95, 5.18, 25.12], [-2.64, 4.68, 22.82], [-5.13, 3.42, 22.87], [-3.65, 3.38, 20.46], [-3.98, 0.63, 20.66], [-5.22, 0.74, 31.78], [-7.77, 5.19, 31.88], [-6.5, 4.3, 29.53], [-6.5, 1.63, 29.57], [-5.22, 0.74, 27.32], [-7.77, 5.19, 27.32], [-6.52, 4.33, 25.04], [-6.59, 1.68, 25.07], [-5.27, 0.76, 22.97], [-7.82, 5.28, 22.76], [-6.39, 4.11, 20.62], [-6.42, 1.41, 20.61], [-10.32, 4.3, 31.78], [-12.87, 3.41, 31.88], [-11.6, 2.52, 29.53], [-11.6, 5.19, 29.57], [-10.32, 4.3, 27.32], [-12.87, 3.41, 27.32], [-11.58, 2.44, 25.13], [-11.61, 5.11, 25.13], [-10.31, 4.16, 22.93], [-12.84, 3.24, 22.94], [-11.72, 2.17, 20.73], [-11.43, 4.91, 20.61], [-7.77, 2.52, 31.78], [-10.32, 1.63, 31.88], [-9.05, 0.74, 29.53], [-9.05, 3.41, 29.57], [-7.77, 2.52, 27.32], [-10.32, 1.63, 27.32], [-9.05, 0.61, 25.13], [-8.99, 3.28, 25.06], [-7.74, 2.61, 22.67], [-10.25, 1.51, 22.94], [-9.06, 1.19, 20.56], [-9.03, 3.9, 20.56], [-12.87, 0.74, 31.78], [-0.12, 5.19, 31.88], [-14.15, 4.3, 29.53], [-14.15, 1.63, 29.57], [-12.87, 0.74, 27.32], [-0.12, 5.19, 27.32], [-14.19, 4.28, 25.09], [-14.15, 1.62, 25.05], [-12.8, 0.55, 22.89], [-0.08, 5.33, 22.87], [-13.93, 3.94, 20.62], [-14.19, 1.19, 20.66], [-0.12, 2.52, 31.78], [-2.67, 1.63, 31.88], [-1.4, 0.74, 29.53], [-1.4, 3.41, 29.57], [-0.12, 2.52, 27.32], [-2.67, 1.63, 27.32], [-1.42, 0.85, 25.06], [-1.47, 3.52, 25.04], [-0.14, 2.66, 22.86], [-2.8, 2.01, 22.83], [-1.47, 1.46, 20.61], [-1.18, 4.21, 20.61]], "relaxed_positions_A": [[-6.97, 2.67, 7.04], [-6.99, 5.34, 6.52], [-9.54, 1.39, 6.87], [-9.55, 3.96, 6.88], [-5.6, 5.34, 9.18], [-5.51, 2.67, 9.19], [-8.13, 4.03, 9.16], [-8.13, 1.31, 9.15], [-9.3, 2.67, 11.47], [-9.3, 0.0, 11.47], [-6.75, 1.34, 11.47], [-6.75, 4.01, 11.47], [-7.92, 0.01, 13.73], [-7.9, 2.68, 13.75], [-5.35, 4.01, 13.74], [-5.35, 1.34, 13.73], [-6.52, 2.68, 16.03], [-6.53, 5.35, 15.99], [-9.08, 1.36, 16.01], [-9.08, 4.02, 16.0], [-10.21, 0.02, 18.18], [-5.31, 2.65, 18.48], [-7.68, 4.06, 18.25], [-7.68, 1.29, 18.26], [-1.86, 2.67, 7.04], [-1.89, 5.34, 6.52], [-4.44, 1.39, 6.87], [-4.44, 3.96, 6.88], [-0.5, 5.34, 9.18], [-0.41, 2.67, 9.19], [-3.03, 4.03, 9.16], [-3.03, 1.31, 9.15], [-4.2, 2.67, 11.47], [-4.2, 0.0, 11.47], [-1.65, 1.34, 11.47], [-1.65, 4.01, 11.47], [-2.81, 0.0, 13.74], [-2.79, 2.68, 13.77], [-0.25, 4.01, 13.75], [-0.25, 1.34, 13.75], [-1.41, 2.67, 16.07], [-1.41, 0.01, 16.02], [-3.97, 1.36, 16.03], [-3.97, 4.01, 16.03], [-5.16, 5.34, 18.22], [-0.1, 2.67, 18.6], [-2.56, 4.06, 18.26], [-2.62, 1.29, 18.33], [-12.07, 2.67, 7.04], [-12.09, 5.34, 6.52], [-14.64, 1.39, 6.87], [-14.65, 3.96, 6.88], [-10.7, 5.34, 9.18], [-10.61, 2.67, 9.19], [-13.23, 4.03, 9.16], [-13.23, 1.31, 9.15], [-14.4, 2.67, 11.47], [-14.4, 5.34, 11.47], [-11.85, 1.34, 11.47], [-11.85, 4.01, 11.47], [-13.02, 0.0, 13.74], [-13.0, 2.68, 13.78], [-10.46, 4.01, 13.73], [-10.46, 1.34, 13.73], [-11.61, 2.69, 16.08], [-11.65, 0.02, 16.0], [-14.18, 1.35, 16.05], [-14.18, 4.0, 16.06], [-0.04, 0.01, 18.26], [-10.29, 2.71, 18.54], [-12.74, 4.11, 18.31], [-12.76, 1.34, 18.32], [-2.67, 4.3, 31.83], [-5.22, 3.41, 31.93], [-3.95, 2.52, 29.58], [-3.95, 5.19, 29.62], [-2.67, 4.3, 27.37], [-5.22, 3.41, 27.37], [-3.99, 2.5, 25.19], [-3.93, 5.17, 25.17], [-2.65, 4.66, 22.85], [-5.11, 3.43, 22.91], [-3.7, 3.05, 20.45], [-3.96, 0.34, 20.73], [-5.22, 0.74, 31.83], [-7.77, 5.19, 31.93], [-6.5, 4.3, 29.58], [-6.5, 1.63, 29.62], [-5.22, 0.74, 27.37], [-7.77, 5.19, 27.37], [-6.51, 4.31, 25.08], [-6.6, 1.66, 25.14], [-5.29, 0.76, 23.03], [-7.82, 5.27, 22.75], [-6.34, 4.11, 20.66], [-6.37, 1.41, 20.64], [-10.32, 4.3, 31.83], [-12.87, 3.41, 31.93], [-11.6, 2.52, 29.58], [-11.6, 5.19, 29.62], [-10.32, 4.3, 27.37], [-12.87, 3.41, 27.37], [-11.56, 2.45, 25.17], [-11.63, 5.11, 25.19], [-10.32, 4.12, 22.97], [-12.89, 3.2, 23.0], [-11.69, 2.25, 20.83], [-11.45, 4.96, 20.65], [-7.77, 2.52, 31.83], [-10.32, 1.63, 31.93], [-9.05, 0.74, 29.58], [-9.05, 3.41, 29.62], [-7.77, 2.52, 27.37], [-10.32, 1.63, 27.37], [-9.05, 0.57, 25.14], [-8.98, 3.25, 25.12], [-7.73, 2.61, 22.7], [-10.23, 1.46, 22.97], [-9.06, 1.25, 20.57], [-9.02, 3.95, 20.59], [-12.88, 0.74, 31.83], [-0.12, 5.19, 31.93], [-14.15, 4.3, 29.58], [-14.15, 1.63, 29.62], [-12.87, 0.74, 27.37], [-0.12, 5.19, 27.37], [-14.2, 4.29, 25.11], [-14.12, 1.61, 25.08], [-12.78, 0.5, 22.89], [-0.08, 5.39, 22.85], [-13.97, 3.92, 20.66], [-14.13, 1.2, 20.65], [-0.12, 2.52, 31.83], [-2.67, 1.63, 31.93], [-1.4, 0.74, 29.58], [-1.4, 3.41, 29.62], [-0.12, 2.52, 27.37], [-2.67, 1.63, 27.37], [-1.4, 0.88, 25.1], [-1.48, 3.54, 25.12], [-0.19, 2.72, 22.94], [-2.81, 1.97, 22.87], [-1.41, 1.36, 20.72], [-1.25, 4.1, 20.65]], "largest_force_eV_per_A": 0.039}, "run_times": ["structure search with the learned potential PET-MAD and D3 (144 atoms): 194 s on 16 vCPUs (AMD EPYC).", "r²SCAN+rVV10 relaxation of a slab in our DFT code, 3 runs (72 to 144 atoms): 68 to 667 s each on 16 vCPUs (AMD EPYC, Intel Xeon).", "r²SCAN+rVV10 single point of a slab in our DFT code, 3 runs (72 to 144 atoms): 53 to 277 s each on 16 vCPUs (AMD EPYC)."]}